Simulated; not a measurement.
{"material": "LaGa₂ on Si(110)", "family": "metallic compounds on silicon and germanium", "design": {"semiconductor": "Si", "face": "(110)", "contact": "LaGa2"}, "name": "LaGa₂ on Si(110)", "semiconductor": "Si", "semiconductor_face": "(110)", "contact": "LaGa2", "contact_structure": "relaxed from COD 8101139", "contact_space_group": "P6/mmm", "spin": "none, so any magnetic order is left out", "terminating_element": null, "segregated_element": null, "method": "Periodic cells of alternating semiconductor and contact, each with two interfaces and its own orientation of the contact, which takes the strain. The learned potential PET-MAD chose each cell's endings and arrangement. Our DFT code then relaxed all but the semiconductor's middle in r²SCAN (PAW, 480 eV). A barrier joins r²SCAN's Fermi level to the bulk's HSE06 band edges through the electrostatic potential in that middle, with spin–orbit coupling in the valence edge. It and the interface energy are means of the cell's two interfaces. The interface energy is against the bulk semiconductor and the strained contact, whose strain energy is the learned potential's, at the chemical potentials given, and against the pure element for any added atoms. A relaxation has settled once its forces are under 0.12 eV/Å and the next step promises under 0.03 eV, or once they are under 0.35 eV/Å and two steps have gained under 0.03 eV.", "check_against_measurements": {"summary": "This method failed its comparison with measurements on such contacts. Against published barriers of 12 compound contacts on Si and Ge, half of them sputtered nitrides and most with one reading, it was 0.30 eV off (root mean square). The difference between two contacts was 0.36 eV off, which is worse than the 0.26 eV of predicting none, and had the right sign in only 7 of 18 pairs that differ by 0.2 eV or more. Three of the nitrides, including the worst miss, had an amorphous layer at the interface, which the calculation lacks, but it fails without them too. SiGe and interface energies are unchecked. So these values are this method's, and aren't known to be a real contact's.", "properties": {}}, "notes": ["with one cell, the barrier is that of the arrangement found, and another search could give a different one", "every interface is clean and at 0 K; the search lets the outer 3 to 4 Å of each crystal mix, which for a reactive metal can take up most or all of the contact, as that may be only 11 Å thick", "the search is short and can miss the lowest arrangement, and the barriers have no image lowering or band bending", "the k-mesh is shifted to leave out the zone's centre, so states at a band's very edge aren't sampled; a negative barrier means that the Fermi level lies in the band, and its size is rough", "VASP supplied the band edges' small steps from the k-mesh to the true extrema, and the spin–orbit shift"], "electron_barrier_eV": 0.44, "hole_barrier_eV": 0.68, "hse06_band_gap_eV": 1.12, "interface_energy_J_per_m2": 0.71, "values_are": "means over the cells", "cells_without_a_result": 0, "barrier_standard_error_eV": 0.14, "barrier_standard_error_is": "from the 0.14 eV by which such a contact's cells usually scatter", "chemical_potentials_against_the_elements_eV": {"Si": 0.0, "La": -1.23, "Ga": -0.62}, "cells": [{"contact_face": "(0001)", "contact_strains_percent": [3.4, 1.3], "area_angstrom2": 83.7, "formula": "Ga30La21Si94", "electron_barrier_eV": 0.44, "hole_barrier_eV": 0.68, "interface_energy_J_per_m2": 0.71, "k_mesh": [4, 4, 1], "largest_force_eV_per_angstrom": 0.069, "relaxation_settled": true, "thickest_mixed_layer_angstrom": 1.2, "contact_atoms": 51, "contact_atoms_over_3.6_angstrom_from_the_semiconductors": 40, "structure_from_the_learned_potential": {"lattice_angstrom": [[-7.693, 0.0, 0.0], [-3.846, -10.879, 0.0], [3.006, 0.688, 38.15]], "species": ["Ga", "Ga", "Ga", "Ga", "Ga", "Ga", "Ga", "Ga", "Ga", "Ga", "La", "La", "La", "La", "La", "Si", "Si", "Si", "Si", "Si", "Si", "Si", "Si", "Si", "Si", "Si", "Si", "Si", "Si", "Si", "Si", "Si", "Si", "Si", "Si", "Si", "Si", "Si", "Si", "Si", "Si", "Si", "Si", "Si", "Si", "Si", "Si", "Si", "Si", "Si", "Si", "Si", "Si", "Si", "Si", "Si", "Si", "Si", "Si", "Si", "Si", "Si", "Si", "Si", "Si", "Si", "Si", "Si", "Si", "Si", "Si", "Si", "Si", "Si", "Si", "Si", "Si", "Si", "Si", "Si", "Si", "Si", "Si", "Si", "Si", "Si", "Si", "Si", "Si", "Si", "Si", "Si", "Si", "Si", "Si", "Si", "Si", "Si", "La", "Si", "Si", "Si", "Si", "Si", "Si", "Si", "Si", "Si", "Si", "Si", "La", "La", "La", "La", "La", "Ga", "Ga", "Ga", "Ga", "Ga", "Ga", "Ga", "Ga", "Ga", "Ga", "La", "La", "La", "La", "La", "Ga", "Ga", "Ga", "Ga", "Ga", "Ga", "Ga", "Ga", "Ga", "Ga", "La", "La", "La", "La", "La"], "cartesian_positions_angstrom": [[-5.558, -2.18, -14.822], [-1.673, 0.032, -14.802], [-5.532, -6.487, -14.775], [-9.383, -8.671, -14.744], [-1.683, -4.36, -14.682], [-2.968, -2.154, -14.485], [-6.777, -8.638, -14.472], [-6.825, -0.001, -14.457], [-2.991, -6.515, -14.35], [-6.845, -4.362, -14.312], [-8.045, -10.749, -12.577], [-4.237, -4.232, -12.417], [-8.187, -2.152, -12.409], [-4.151, -8.789, -12.34], [-8.171, -6.658, -12.333], [-5.626, -6.497, -10.881], [-5.625, -1.882, -10.797], [-1.847, 0.04, -10.661], [-6.32, -8.633, -10.059], [-1.848, -4.093, -10.011], [-9.441, -9.354, -9.891], [-7.276, -0.314, -9.8], [-4.085, -0.348, -9.616], [-7.468, -5.354, -9.554], [-3.88, -5.379, -9.546], [-5.676, -3.821, -9.413], [-1.86, -2.814, -7.86], [-9.59, -8.148, -7.814], [-5.855, -8.096, -7.762], [-7.666, -1.359, -7.693], [-3.861, -6.823, -7.7], [-7.719, -6.707, -7.638], [-3.771, -1.423, -7.587], [-5.734, -2.655, -7.441], [-9.607, -9.5, -5.832], [-5.77, -9.481, -5.822], [-5.76, -4.143, -5.682], [-1.924, -4.052, -5.813], [-7.722, -5.413, -5.715], [-3.82, -5.462, -5.768], [-3.816, 0.027, -5.752], [-0.014, 0.024, -5.79], [-7.693, -6.8, -3.846], [-3.846, -6.8, -3.846], [-3.846, -1.36, -3.846], [-7.693, -1.36, -3.846], [-5.77, -2.72, -3.846], [-1.923, -2.72, -3.846], [-5.77, -8.159, -3.846], [-9.616, -8.159, -3.846], [-5.77, -4.08, -1.923], [-1.923, -4.08, -1.923], [-5.77, -9.519, -1.923], [-9.616, -9.519, -1.923], [-3.846, 0.0, -1.923], [0.0, 0.0, -1.923], [-3.846, -5.44, -1.923], [-7.693, -5.44, -1.923], [-3.846, -1.36, 0.0], [-7.693, -1.36, 0.0], [-3.846, -6.8, 0.0], [-7.693, -6.8, 0.0], [-5.77, -8.159, 0.0], [-9.616, -8.159, 0.0], [-1.923, -2.72, 0.0], [-5.77, -2.72, 0.0], [-5.77, -9.519, 1.923], [-9.616, -9.519, 1.923], [-1.923, -4.08, 1.923], [-5.77, -4.08, 1.923], [-3.846, -5.44, 1.923], [-7.693, -5.44, 1.923], [0.0, 0.0, 1.923], [-3.846, 0.0, 1.923], [-3.846, -6.8, 3.846], [-7.693, -6.8, 3.846], [-7.693, -1.36, 3.846], [-3.846, -1.36, 3.846], [-1.923, -2.72, 3.846], [-5.77, -2.72, 3.846], [-9.616, -8.159, 3.846], [-5.77, -8.159, 3.846], [-3.908, -1.432, 7.542], [-1.878, -4.166, 5.685], [-5.791, -4.062, 5.827], [-9.609, -9.486, 5.807], [-5.805, -9.517, 5.78], [-0.021, 0.03, 5.762], [-3.873, 0.003, 5.724], [-7.648, -5.49, 5.826], [-3.863, -5.407, 5.741], [-7.765, -1.373, 7.649], [-3.863, -6.802, 7.61], [-9.544, -8.064, 7.724], [-9.664, -2.876, 7.586], [-5.773, -8.132, 7.699], [-5.838, -2.717, 7.788], [-7.625, -6.676, 7.903], [-2.47, -1.329, 10.004], [-7.492, 0.024, 9.564], [-9.623, -4.34, 9.559], [-9.593, -9.24, 9.774], [-5.444, -9.169, 9.789], [-3.694, -5.908, 9.757], [-6.116, -3.444, 10.1], [-7.571, -5.466, 10.079], [-7.539, -9.692, 10.993], [-3.874, -3.867, 10.994], [-7.42, -1.664, 11.183], [-3.665, -7.972, 10.939], [-5.005, -1.502, 12.834], [-5.274, -5.898, 12.582], [-8.986, -7.89, 12.798], [-5.023, -10.112, 12.833], [-8.909, -3.758, 12.702], [-10.177, -10.168, 14.752], [-2.472, -1.495, 14.675], [-6.382, -7.997, 14.829], [-2.582, -5.816, 14.783], [-6.357, -3.67, 14.723], [-7.674, -5.82, 15.049], [-3.811, -3.653, 15.106], [-7.635, -10.182, 15.141], [-7.617, -1.486, 15.125], [-3.817, -8.002, 15.145], [-5.079, -1.476, 17.081], [-5.083, -10.189, 17.079], [-8.936, -7.986, 17.089], [-5.103, -5.812, 17.065], [-8.937, -3.653, 17.06], [-7.658, -10.178, 19.174], [-3.812, -7.999, 19.163], [-7.66, -5.823, 19.191], [-3.809, -3.655, 19.179], [-7.656, -1.481, 19.17], [-10.216, -10.178, 19.334], [-6.371, -7.998, 19.304], [-2.528, -5.823, 19.33], [-6.373, -3.654, 19.302], [-2.525, -1.48, 19.33], [-5.094, -1.493, 21.409], [-5.087, -10.163, 21.399], [-8.918, -7.98, 21.417], [-5.095, -5.807, 21.428], [-8.914, -3.652, 21.428]]}, "structure_relaxed_in_r2scan": {"lattice_angstrom": [[-7.693, 0.0, 0.0], [-3.846, -10.879, 0.0], [3.005, 0.671, 38.316]], "species": ["Ga", "Ga", "Ga", "Ga", "Ga", "Ga", "Ga", "Ga", "Ga", "Ga", "La", "La", "La", "La", "La", "Si", "Si", "Si", "Si", "Si", "Si", "Si", "Si", "Si", "Si", "Si", "Si", "Si", "Si", "Si", "Si", "Si", "Si", "Si", "Si", "Si", "Si", "Si", "Si", "Si", "Si", "Si", "Si", "Si", "Si", "Si", "Si", "Si", "Si", "Si", "Si", "Si", "Si", "Si", "Si", "Si", "Si", "Si", "Si", "Si", "Si", "Si", "Si", "Si", "Si", "Si", "Si", "Si", "Si", "Si", "Si", "Si", "Si", "Si", "Si", "Si", "Si", "Si", "Si", "Si", "Si", "Si", "Si", "Si", "Si", "Si", "Si", "Si", "Si", "Si", "Si", "Si", "Si", "Si", "Si", "Si", "Si", "Si", "La", "Si", "Si", "Si", "Si", "Si", "Si", "Si", "Si", "Si", "Si", "Si", "La", "La", "La", "La", "La", "Ga", "Ga", "Ga", "Ga", "Ga", "Ga", "Ga", "Ga", "Ga", "Ga", "La", "La", "La", "La", "La", "Ga", "Ga", "Ga", "Ga", "Ga", "Ga", "Ga", "Ga", "Ga", "Ga", "La", "La", "La", "La", "La"], "cartesian_positions_angstrom": [[-5.578, -2.147, -14.882], [-1.688, 0.052, -14.87], [-5.539, -6.468, -14.817], [-9.389, -8.663, -14.764], [-1.698, -4.329, -14.719], [-2.982, -2.138, -14.503], [-6.784, -8.636, -14.527], [-6.843, 0.022, -14.461], [-2.984, -6.493, -14.413], [-6.845, -4.325, -14.39], [-8.035, -10.749, -12.584], [-4.266, -4.215, -12.413], [-8.2, -2.138, -12.418], [-4.138, -8.755, -12.328], [-8.164, -6.662, -12.336], [-5.626, -6.489, -10.854], [-5.655, -1.887, -10.768], [-1.853, 0.04, -10.662], [-6.315, -8.624, -10.048], [-1.826, -4.092, -10.018], [-9.483, -9.37, -9.908], [-7.306, -0.343, -9.756], [-4.113, -0.346, -9.632], [-7.454, -5.375, -9.53], [-3.852, -5.392, -9.538], [-5.673, -3.837, -9.392], [-1.86, -2.843, -7.855], [-9.58, -8.171, -7.818], [-5.827, -8.11, -7.762], [-7.679, -1.384, -7.664], [-3.841, -6.826, -7.685], [-7.704, -6.733, -7.628], [-3.762, -1.417, -7.603], [-5.728, -2.66, -7.431], [-9.606, -9.509, -5.833], [-5.763, -9.482, -5.817], [-5.761, -4.151, -5.677], [-1.926, -4.055, -5.807], [-7.727, -5.42, -5.716], [-3.814, -5.464, -5.764], [-3.805, 0.023, -5.756], [-0.015, 0.017, -5.781], [-7.693, -6.8, -3.846], [-3.846, -6.8, -3.846], [-3.846, -1.36, -3.846], [-7.693, -1.36, -3.846], [-5.77, -2.72, -3.846], [-1.923, -2.72, -3.846], [-5.77, -8.159, -3.846], [-9.616, -8.159, -3.846], [-5.77, -4.08, -1.923], [-1.923, -4.08, -1.923], [-5.77, -9.519, -1.923], [-9.616, -9.519, -1.923], [-3.846, 0.0, -1.923], [0.0, 0.0, -1.923], [-3.846, -5.44, -1.923], [-7.693, -5.44, -1.923], [-3.846, -1.36, 0.0], [-7.693, -1.36, 0.0], [-3.846, -6.8, 0.0], [-7.693, -6.8, 0.0], [-5.77, -8.159, 0.0], [-9.616, -8.159, 0.0], [-1.923, -2.72, 0.0], [-5.77, -2.72, 0.0], [-5.77, -9.519, 1.923], [-9.616, -9.519, 1.923], [-1.923, -4.08, 1.923], [-5.77, -4.08, 1.923], [-3.846, -5.44, 1.923], [-7.693, -5.44, 1.923], [0.0, 0.0, 1.923], [-3.846, 0.0, 1.923], [-3.846, -6.8, 3.846], [-7.693, -6.8, 3.846], [-7.693, -1.36, 3.846], [-3.846, -1.36, 3.846], [-1.923, -2.72, 3.846], [-5.77, -2.72, 3.846], [-9.616, -8.159, 3.846], [-5.77, -8.159, 3.846], [-3.93, -1.392, 7.561], [-1.886, -4.167, 5.684], [-5.796, -4.068, 5.817], [-9.597, -9.491, 5.8], [-5.802, -9.517, 5.778], [-0.013, 0.032, 5.75], [-3.862, -0.007, 5.723], [-7.652, -5.491, 5.82], [-3.867, -5.416, 5.748], [-7.758, -1.372, 7.623], [-3.844, -6.806, 7.623], [-9.535, -8.076, 7.712], [-9.676, -2.865, 7.57], [-5.768, -8.131, 7.688], [-5.838, -2.724, 7.772], [-7.629, -6.675, 7.894], [-2.481, -1.316, 9.985], [-7.474, 0.022, 9.528], [-9.598, -4.329, 9.529], [-9.577, -9.263, 9.749], [-5.433, -9.162, 9.774], [-3.686, -5.887, 9.769], [-6.146, -3.446, 10.078], [-7.578, -5.489, 10.064], [-7.532, -9.679, 10.978], [-3.884, -3.813, 11.02], [-7.404, -1.663, 11.143], [-3.661, -7.976, 10.895], [-4.992, -1.485, 12.783], [-5.326, -5.911, 12.53], [-8.984, -7.828, 12.736], [-5.0, -10.146, 12.813], [-8.958, -3.728, 12.682], [-10.172, -10.141, 14.737], [-2.483, -1.477, 14.725], [-6.379, -7.988, 14.814], [-2.58, -5.806, 14.803], [-6.353, -3.658, 14.724], [-7.678, -5.813, 15.03], [-3.81, -3.655, 15.152], [-7.624, -10.165, 15.142], [-7.606, -1.476, 15.161], [-3.809, -7.996, 15.133], [-5.094, -1.459, 17.096], [-5.085, -10.184, 17.12], [-8.941, -7.988, 17.104], [-5.133, -5.829, 17.087], [-8.93, -3.654, 17.082], [-7.65, -10.169, 19.238], [-3.802, -7.986, 19.223], [-7.653, -5.815, 19.23], [-3.807, -3.651, 19.224], [-7.649, -1.475, 19.264], [-10.217, -10.166, 19.362], [-6.375, -7.987, 19.363], [-2.527, -5.81, 19.381], [-6.37, -3.644, 19.376], [-2.532, -1.477, 19.307], [-5.093, -1.492, 21.517], [-5.089, -10.164, 21.488], [-8.912, -7.984, 21.511], [-5.098, -5.805, 21.521], [-8.919, -3.635, 21.509]]}}], "notes_on_the_results": {"notes": ["the chemical potentials given are in the middle of the range that the two crystals allow; the search could add or remove atoms at those, as if from a reservoir, and the interface energy includes what that gained; had the two crystals been their only source, with pure elements left over, the same cells would give about 1.4 J/m², or less if those elements reacted in turn"]}, "run_times": ["structure search with the learned potential PET-MAD (145 atoms): 648 s on 16 vCPUs (AMD EPYC).", "r²SCAN relaxation in our DFT code (145 atoms): 81 s on 16 vCPUs (AMD EPYC).", "r²SCAN single point in our DFT code (145 atoms): 749 s on 16 vCPUs (AMD EPYC)."]}